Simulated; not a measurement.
{"formula": "Ba2MnNbO6", "space_group": "Pnma", "property": "magnetic ground state among collinear orders", "method": {"name": "r²SCAN+U (U = 1.7 eV on Mn)", "program": "dft", "known_error": "On oxides and halides with a U in our tests, it told rightly whether a magnet has a net moment or is an antiferromagnet in 158 of 184, missed measured ordered moments by 0.3 μB on average, and gave an order to 10 of 11 that really have none. Its competing phases and elements may have used any of our builds. Put on one zero, their energies agreed within 0.13 meV per atom in nine of ten, but about one magnetic run in fifty ended in another state."}, "notes": ["The moments are spins alone, and a site's is that within a sphere whose radius is about 0.4 of its atom's shortest bond.", "A label such as O3 counts that element's sites, in the structure's order.", "In our tests on oxides, the gap in r²SCAN with a U missed measured ones by 0.5 eV on average, and was about as often too wide as too narrow."], "caution": "Some of these results are doubtful; see the notes after them.", "structure": {"cell": {"a": 11.614, "b": 7.953, "c": 5.829}, "sites": [["Ba", "8d", 0.1251, 0.0005, 0.2364], ["Mn", "4c", 0.3738, 0.25, 0.237], ["Nb", "4c", 0.125, 0.25, 0.734], ["O", "4c", 0.0012, 0.25, 0.4817], ["O", "4c", 0.008, 0.25, 0.9663], ["O", "4c", 0.2465, 0.25, 0.9566], ["O", "4c", 0.2502, 0.25, 0.4709], ["O", "8d", 0.1258, 0.5029, 0.7299]], "relaxed_in": "r²SCAN+U (U = 1.7 eV on Mn)", "starting_structure": "a calculated one from the Alexandria database"}, "values": {"magnetic_order": "antiferromagnetic", "kind_of_order_is_decided_in_this_method": true, "net_moment_μB_per_formula_unit": 0.0, "site_moments_μB": {"Mn": [3.37, -3.37], "O3": [0.04, -0.04]}, "list_of_orders": [{"order": "the ground state's order (spins opposed in all of the Mn–Mn pairs at 5.66 Å, all at 5.71 Å and 1/3 at 5.82 Å)", "energy_meV_per_magnetic_atom": -7.7}, {"order": "spins opposed in half of the Mn–Mn pairs at 5.66 Å, half at 5.71 Å and 5/6 at 5.82 Å", "energy_meV_per_magnetic_atom": -4.9}, {"order": "spins opposed in half of the Mn–Mn pairs at 5.66 Å, half at 5.71 Å and 1/6 at 5.82 Å", "energy_meV_per_magnetic_atom": -2.2}, {"order": "spins opposed in all of the Mn–Mn pairs at 5.66 Å, half at 5.71 Å and half at 5.82 Å", "energy_meV_per_magnetic_atom": -0.3}, {"order": "parallel spins", "energy_meV_per_magnetic_atom": 0}]}, "ground_state": {"method": "r²SCAN+U", "program": "dft", "energy_above_hull_meV_per_atom": 1}, "notes_on_the_results": {"notes": ["By their coarse meshes of k-points, the list's energies can be several meV off.", "Spins are opposed in all of the Mn–Mn pairs at 5.66 Å and in all at 5.71 Å. The spins form alternating (010) layers, 4.0 Å apart.", "This is the lowest state found from 12 collinear starts. The list's distances and energies, per Mn, are from rougher runs with fewer k-points, on the structure relaxed from parallel spins. With the full k-points, and relaxed only where that promised a gain, this state lies 7.6 meV per Mn below parallel spins. Relaxing this order promised next to no gain, so its structure is the one to which the parallel start relaxed. In rougher runs, whose k-points may differ, another magnetic order lies only 2.8 meV per Mn above the one that is given, and has a gap in r²SCAN+U that is about 0.4 eV wider. The list leaves out further states, from +1.6 up.", "The electrons with a U may settle in several states, and this is the lowest that a search found in this cell."]}}